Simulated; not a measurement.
{"formula": "U2(PO4)3", "space_group": "Cc", "property": "magnetic ground state among collinear orders", "method": {"name": "r²SCAN+U (U = 1 eV on uranium)", "program": "dft", "known_error": "On oxides and halides of Ce and uranium we have tested it on only two measured magnets, which are too few to give its error."}, "notes": ["The moments are spins alone, and a site's is that within a sphere whose radius is about 0.4 of its atom's shortest bond.", "A label such as U2 counts that element's sites, in the structure's order.", "The values with spin–orbit coupling rest on a further run, with no atom moved and the spins started along c. All the others leave it out. A small change in an actinide's spin doesn't show that the coupling matters little.", "The crystal's structure is within 0.1 Å of space group R3c.", "The moments on uranium are the spins alone, without the orbital moment, which opposes the spin and is usually as large or larger. The real moments on uranium, and their order, may be quite different, or they may vanish.", "The ground state's two gaps alone don't show whether spin–orbit coupling has inverted the bands.", "In our tests on UO₂, CeO₂ and CeF₃, the gap in r²SCAN+U was about 1 to 3 eV too narrow (against the measured gaps in Chen and Kaltsoyannis, J. Phys. Chem. C 126, 11426, 2022; Lukens et al., Chemical Science, 2023; and Itoh et al., Journal of Luminescence, 2009).", "With spin–orbit coupling a gap in r²SCAN+U is usually too narrow, unless the bands are inverted, so it needn't be nearer the real one than the gap without.", "With a U, an order of the f orbitals can distort a crystal far more than it really does."], "caution": "Some of these results are doubtful; see the notes after them.", "structure": {"cell": {"a": 16.149, "b": 9.263, "c": 9.582, "beta": 124.45}, "sites": [["U", "4a", 0, 0.2494, 0], ["U", "4a", 0.2158, 0.2496, 0.6454], ["P", "4a", 0.116, 0.0333, 0.8278], ["P", "4a", 0.2479, 0.4018, 0.3313], ["P", "4a", 0.4653, 0.1184, 0.8269], ["O", "4a", 0.0482, 0.0591, 0.1725], ["O", "4a", 0.0549, 0.1345, 0.8604], ["O", "4a", 0.0598, 0.3098, 0.483], ["O", "4a", 0.1564, 0.3324, 0.178], ["O", "4a", 0.1832, 0.0656, 0.4845], ["O", "4a", 0.1876, 0.1219, 0.8016], ["O", "4a", 0.2443, 0.4326, 0.8047], ["O", "4a", 0.2458, 0.3758, 0.4899], ["O", "4a", 0.344, 0.3416, 0.361], ["O", "4a", 0.3721, 0.1907, 0.8051], ["O", "4a", 0.4644, 0.1452, 0.6698], ["O", "4a", 0.4648, 0.0421, 0.3578]], "relaxed_in": "r²SCAN+U (U = 1 eV on uranium)", "starting_structure": "a guess, made by putting other elements into another crystal's structure, and relaxing or resizing it with learned potentials"}, "values": {"magnetic_order": "ferromagnetic", "kind_of_order_is_decided_in_this_method": false, "net_moment_μB_per_formula_unit": 3.0, "magnetisation_T": 0.12, "site_moments_μB": {"U2": 0.9, "U1": 1.68}, "with_spin_orbit": {"sizes_of_spin_moments_μB": {"U": {"from": 0.84, "to": 1.57}}, "net_spin_moment_μB_per_formula_unit": 2.82}, "without_it_on_the_same_k_points": {"sizes_of_spin_moments_μB": {"U": {"from": 0.9, "to": 1.68}}, "net_spin_moment_μB_per_formula_unit": 3.0}, "list_of_orders_from_another_structure_or_filling": [{"order": "parallel spins", "energy_meV_per_magnetic_atom": 0}, {"order": "spins opposed in none of the U–U pairs at 5.09 Å, none at 5.46 Å and all at 5.48 Å", "energy_meV_per_magnetic_atom": 1.3}, {"order": "spins opposed in none of the U–U pairs at 5.09 Å, all at 5.46 Å and none at 5.48 Å", "energy_meV_per_magnetic_atom": 1.7}, {"order": "spins opposed in all of the U–U pairs at 5.09 Å, all at 5.46 Å and all at 5.48 Å", "energy_meV_per_magnetic_atom": 3.6}]}, "ground_state": {"method": "r²SCAN+U", "program": "dft", "energy_above_hull_meV_per_atom": 0}, "notes_on_the_results": {"notes": ["By their coarse meshes of k-points, the list's energies can be several meV off.", "The runs in the list of orders had another structure, spin state or filling of the orbitals than the ground state, so their energies don't measure the coupling of its spins.", "The crystal's relaxation began in space group R-3c with 34 atoms in the primitive cell, and didn't keep that symmetry.", "The magnetic order is undecided, since no other order was obtained on this structure. The values are for the one that reached it.", "This is the lowest state found from 11 collinear starts. The list's distances and energies, per U, are from rougher runs with fewer k-points, on the structure to which parallel spins first relaxed. The list leaves out further states, from +4.0 up.", "Parallel spins gain 109 meV per U by a distortion that changes the crystal's symmetry, to which an opposed start led. Much of that gain may come from another filling of the f orbitals, and not from the atoms' moves. No other order was obtained there, so none is compared with it.", "The electrons with a U may settle in several states, and this is the lowest that a search found in this cell. The orbitals with a U have less symmetry than the starting structure, and the atoms were free to follow. A run that starts from free atoms' orbitals, with high parallel spins, ends instead in a metal. That lies 14 meV per atom above the lowest state that a search of the orbitals finds, with both on a starting guess that a learned potential had relaxed and DFT hadn't."]}}